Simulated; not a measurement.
{"formula": "Sr3Bi2", "space_group": "I-42d", "property": "electric field gradients and quadrupole couplings", "method": {"name": "r²SCAN+rVV10", "program": "dft", "known_error": "In our tests on 74 crystals, 83 quadrupole couplings of various elements lay typically 10% from the measured ones, and within 25% four times in five, though small ones can be far off."}, "notes": ["The gradients are for atoms at rest. Vzz is the tensor's principal value of largest size. A coupling is the size of eQVzz/h, for the isotope's tabulated quadrupole moment Q (Stone, IAEA, INDC(NDS)-0833, 2021, and for Bi arXiv:2503.19488). A site's number counts its element's sites in the structure's order. The gradients are calculated with harder PAW data than usual, which can change the gradients at elements other than Bi by about a tenth.", "Spin–orbit coupling is left out, which can move the gradients at and beside Bi. In our tests it moved some heavy elements' by next to nothing, and Bi's in Bi₂Se₃ by over half.", "The remaining notes are on the crystal's structure and ground state.", "Without spin–orbit coupling, the gap in r²SCAN+rVV10 of a compound of Pb, Bi or Po can be far wider than the real one, as it is in PbTe and Bi₂Te₃."], "caution": "Some of these results are doubtful; see the notes after them.", "values": {"sites": {"Sr1": {"Vzz_1e21_V_per_m2": -2.52, "asymmetry": 0.77, "isotope": "87Sr", "quadrupole_coupling_size_MHz": 18.6, "highest_NQR_line_MHz": 2.94}, "Sr2": {"Vzz_1e21_V_per_m2": 4.43, "asymmetry": 0.39, "isotope": "87Sr", "quadrupole_coupling_size_MHz": 32.7, "highest_NQR_line_MHz": 5.38}, "Sr3": {"Vzz_1e21_V_per_m2": 6.59, "asymmetry": 0.61, "isotope": "87Sr", "quadrupole_coupling_size_MHz": 48.6, "highest_NQR_line_MHz": 7.85}, "Bi1": {"Vzz_1e21_V_per_m2": 17.0, "asymmetry": 0.1, "Vzz_axis": "along c", "isotope": "209Bi", "quadrupole_coupling_size_MHz": 173, "highest_NQR_line_MHz": 28.8}, "Bi2": {"Vzz_1e21_V_per_m2": -16.1, "asymmetry": 0.99, "isotope": "209Bi", "quadrupole_coupling_size_MHz": 164, "highest_NQR_line_MHz": 25.0}, "Bi3": {"Vzz_1e21_V_per_m2": 26.5, "asymmetry": 0.4, "Vzz_axis": "at 75° to its shortest bond (to Sr)", "isotope": "209Bi", "quadrupole_coupling_size_MHz": 270, "highest_NQR_line_MHz": 44.5}}}, "structure": {"cell": {"a": 10.176, "c": 30.449}, "sites": [["Sr", "16e", 0.0673, 0.1826, 0.0663], ["Sr", "16e", 0.0719, 0.188, 0.3917], ["Sr", "16e", 0.082, 0.1596, 0.7324], ["Bi", "8c", 0, 0, 0.1642], ["Bi", "8d", 0.3794, 0.25, 0.125], ["Bi", "16e", 0.1454, 0.2417, 0.2879]], "relaxed_in": "r²SCAN+rVV10", "starting_structure": "a guess, made by putting other elements into another crystal's structure, and relaxing or resizing it with learned potentials"}, "ground_state": {"method": "r²SCAN+rVV10", "program": "dft", "energy_above_hull_meV_per_atom": 16, "magnetic_order": "none"}, "notes_on_the_results": {"notes": ["By Löwdin's projections, Bi1's p orbital along the axis of Vzz holds 1.30 electrons, and the two across it 1.35 each on average; Bi2's p orbital along the axis of Vzz holds 1.36 electrons, and the two across it 1.33 each on average; Bi3's p orbital along the axis of Vzz holds 1.30 electrons, and the two across it 1.35 each on average. These counts move charge from anions to cations, so they compare only between sites with like neighbours, and to about 0.03 electron. In our tests an imbalance of under 0.2 electron followed the gradient poorly.", "Where the asymmetry is near 1, Vzz's sign and axis say little.", "The remaining notes are on the crystal's structure and ground state.", "The crystal lies 16 meV per atom above another structure of this formula, one built by analogy with a form of Sr₃Pt₂, in space group R-3."]}, "run_times": {"this_property": ["r²SCAN+rVV10 single point with electric field gradients, 2 runs (40 atoms, 800 eV cutoff): 2.1 min (75 k-points) and 2.2 min (32 k-points) on 16 vCPUs (AMD EPYC).", "r²SCAN+rVV10 single point (40 atoms, 75 k-points): 4.0 min on 16 vCPUs (Intel Xeon).", "Together these used 2.2 vCPU-hours."]}}